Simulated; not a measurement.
{"series": "Impurities in place of O in the middle of the oxide, in a stack of orthorhombic Hf₀.₅Zr₀.₅O₂ between TiN(111) electrodes, by the element", "what_changes": "the element", "about": "These values are gathered from the members' own records, and the series may have further members that aren't given here. A pair of members is compared in the methods that have both. The methods disagree on it if two put it in opposite orders, each by more than any stated margin, and it's otherwise too close to tell if one is within that margin. Signs are counted likewise. A percentage is null where the mean size is within the margin. Agreement between methods doesn't show that they're right.", "quantities": [{"quantity": "the formation energy at the electrode's Fermi level, with atoms from their elements, in eV", "methods_and_checks": ["Plane-wave PAW DFT, with waves that fade out about a cutoff of 510 eV and end at 561, a shifted 2×2×1 k-mesh and 0.2 eV of Gaussian smearing, extrapolated to none. The meta-GGA r²SCAN relaxed all the atoms, and so did the screened hybrid HSE06 for a defect that was put over 3.5 Å into the oxide. The other values, with the meta-GGA LAK's and the GGA PBEsol's, are single points on r²SCAN's structures. Each functional's last run had a search for lower electronic states, and a free spin unless a note says otherwise. A hybrid gives the oxide the widest gap of these, and is the least suited to the metal. Against 10 measured barriers for electrons, in stacks with stoichiometric interfaces, HSE06 was 1.34 eV off on average (42% of their size), mostly too low. That failed our check, as it did no better between like cases than predicting no change. Against 8 measured barriers for electrons, in stacks with oxidised interfaces, HSE06 was 0.80 eV off on average (25% of their size), mostly too low. That failed our check, as it did no better between like cases than predicting no change. A defect's shift of the barrier had the measured sign in 9 of 9 cases in HSE06, as a median over sites, though 7 of those medians were under 0.1 eV. No formation energy or size of a shift was checked. The cell is neutral, so any charge on the defect comes from the electrodes, whose Fermi level sets it. Every value is for this cell's 6.3 × 10¹³ defects per cm², with no correction to a lone defect. Inside the oxide that density favours smaller charges, lowers a positive defect's levels and raises a negative one's. No value has vibrations or temperature. The site lies 8.6 Å from the electrode's outer plane at interface 2, in the orthorhombic Hf₀.₅Zr₀.₅O₂, where O256 had two Hf and one Zr."], "members": [{"member": "F", "note": "In LAK and r²SCAN the oxide's inner atoms hold a little charge at the Fermi level, in the tails of the electrode's states or in states of their own. With a free spin HSE06 makes a false magnet of this electrode (0.10 μB on its average atom), so its values here have no spin. In LAK and r²SCAN the spins of far atoms differ from the clean stack's, which adds noise to that energy.", "HSE06": 0.97, "LAK": 0.79, "r²SCAN": 0.87}, {"member": "N", "note": "In LAK and r²SCAN the oxide's inner atoms hold a little charge at the Fermi level, in the tails of the electrode's states or in states of their own. With a free spin HSE06 makes a false magnet of this electrode (0.10 μB on its average atom), so its values here have no spin. In LAK and r²SCAN the spins of far atoms differ from the clean stack's, which adds noise to that energy.", "HSE06": 2.67, "LAK": 2.85, "r²SCAN": 2.76}], "agreement": {"margin": 0.05, "all methods": {"on_each_member's_sign": {"agree": 2, "disagree": 0}, "on_each_pair's_order": {"agree": 1, "disagree": 0}}, "LAK against HSE06": {"on_each_member's_sign": {"agree": 2, "disagree": 0}, "on_each_pair's_order": {"agree": 1, "disagree": 0}, "mean_difference": 0.0, "mean_absolute_difference_as_percent_of_the_mean_size": 9.9, "mean_absolute_difference_in_changes_between_members_as_percent_of_their_mean_size": 21.2}, "r²SCAN against HSE06": {"on_each_member's_sign": {"agree": 2, "disagree": 0}, "on_each_pair's_order": {"agree": 1, "disagree": 0}, "mean_difference": -0.005, "mean_absolute_difference_as_percent_of_the_mean_size": 5.2, "mean_absolute_difference_in_changes_between_members_as_percent_of_their_mean_size": 11.2}}}]}